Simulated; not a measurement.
{"material": "amorphous In₅₃Sn₄₇ oxide", "family": "amorphous oxide semiconductors", "design": {"base": "In", "second": "Sn", "second_percent": 47, "third": null, "third_percent": 0, "fourth": null, "fourth_percent": 0}, "nominal_atomic_percent": {"In": 19.38, "O": 63.44, "Sn": 17.18}, "method": "The learned potential PET-MAD-S 1.6 cooled 6 melts of about 101 atoms (starting temperature 3300 to 4000 K) at 74 to 89 K/ps, with its pressure corrected to DFT's, to 45% of their starting temperature, and then to 300 K in a few ps. r²SCAN+rVV10 then relaxed each glass's atoms and volume at 0 K. Springs kept the hot anions from pairing. So fast a quench leaves more disorder than a real glass has, and the composition may really crystallise or unmix. VASP then calculated the cells in r²SCAN+rVV10 at one k-point, without spin. A cell counts as relaxed if no force is over 0.15 eV/Å. A learned potential proposes how the ions follow a strain or a field, and directions in which it slides are pinned. That can leave one cell's modulus a fifth too high. The moduli are Voigt's averages, an upper bound. Neighbours are counted within 1.32 times the cation's usual distance to its three nearest anions, and their means are over the cations. The mean bond length averages each kind of bond's median. The formation energy is from the elements' crystals and molecules, whose runs had their own cutoff and k-meshes, with no correction. The electrons' responses are plain r²SCAN's. ε∞ is from our DFT code, by perturbation theory on a 3×3×3 mesh, with the cells as VASP had relaxed them. The ions' part of κ is VASP's, with Born charges from a finite field at one k-point. The spectrum is VASP's, of independent electrons on a 3×3×3 mesh, with the empty bands raised by HSE06's shift. Tauc's line is fitted where α is 30,000 to 200,000 per cm, and no gap is given where it ends well below the cells' lowest transitions. The index is at 633 nm, from our DFT code's ε∞, with that spectrum's dispersion.", "check_against_measurements": {"summary": "Against measurements on dense films and bulk glasses of oxides and oxynitrides, this method's mean error, and its root-mean-square error in a change, were: density 1% low and 5% (45 cases); Young's modulus 18% low and 21% (29 cases); index 1% high and 3% (34 cases); dielectric constant κ 3% low and 37% (76 cases); Tauc gap 13% low and 23% (31 cases, and 1 with no value). Over amorphous materials of all sorts, they were 1% high and 2% for 50 bond lengths, and 1% high and 13% for 53 coordination numbers. No formation energy or thermal conductivity was compared. Those cases had ε∞ from VASP's finite field at one k-point, so the index and κ with our DFT code's ε∞ haven't been compared with measurements.", "properties": {"density": {"bar": "met", "least_change_taken_as_resolved": "12%"}, "Young's modulus": {"bar": "missed, with an error in a change of 21% (23% among films), against a bar of 11% and 64% for predicting no change", "least_change_taken_as_resolved": "26%"}, "refractive index": {"bar": "missed, with an error in a change of 4.1% among films, against a bar of 3.5% and 19% for predicting no change", "least_change_taken_as_resolved": "7%"}, "dielectric constant κ": {"bar": "missed, with an error in a change of 37% (45% among films), against a bar of 15% and 90% for predicting no change", "least_change_taken_as_resolved": "57%"}, "mean bond length": {"bar": "missed, with an error in a change of 2.7% among films, against a bar of 2% and 22% for predicting no change", "least_change_taken_as_resolved": "4%"}, "mean coordination number": {"bar": "missed, with an error in a change of 13% (15% among films), against a bar of 10% and 69% for predicting no change", "least_change_taken_as_resolved": "17%"}}}, "density_g_per_cm3": {"mean": 6.711, "standard_error": 0.043, "cells": 6}, "youngs_modulus_gpa": {"mean": 113.8, "standard_error": 2.515, "cells": 6}, "refractive_index": {"mean": 2.164, "standard_error": 0.012, "cells": 4}, "static_dielectric_constant": {"mean": 16.104, "standard_error": 0.459, "cells": 4}, "mean_coordination": {"mean": 5.775, "standard_error": 0.045, "cells": 6}, "mean_bond_length_angstrom": {"mean": 2.117, "standard_error": 0.003, "cells": 6}, "formation_energy_ev_per_atom": {"mean": -1.768, "standard_error": 0.006, "cells": 6}, "reuss_lower_bound_on_youngs_modulus_gpa": 104.326, "neighbours": {"In": {"O": {"number": 5.763, "median_distance_angstrom": 2.166}}, "O": {"In": {"number": 1.766, "median_distance_angstrom": 2.166}, "Sn": {"number": 1.564, "median_distance_angstrom": 2.061}}, "Sn": {"O": {"number": 5.788, "median_distance_angstrom": 2.061}}}, "notes_on_the_results": {"remarks": ["HSE06's highest filled and lowest empty levels at Γ, which may be a defect's, lie 2.05, 2.05, 2.15, 2.38 eV apart in the cells. It puts the six levels on each side of the gap 1.09 eV further apart, on average, than r²SCAN does.", "No Tauc gap is given, since the fitted line ends below the cells' lowest transitions.", "The cells' own indices are 2.191, 2.166, 2.169, 2.131, and those cells' mean density is 6.739 g/cm³."]}, "run_times": ["melt and quench on the learned potential PET-MAD-S 1.6, 5 runs (96 to 104 atoms): 7,774 to 12,470 s each on 4 vCPUs (AMD EPYC, Intel Xeon).", "r²SCAN response to a field in our DFT code, 4 runs (101 to 104 atoms): 29 to 35 s each on one H100."]}